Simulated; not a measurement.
{"formula": "MoF3", "space_group": "Pm-3m", "property": "phonon spectrum", "method": {"name": "harmonic phonons by finite displacements in r²SCAN+U", "program": "Our DFT code for the forces and phonopy 4.13 for the interpolation, with our own scripts for the force constants and sums", "known_error": "In our tests of r²SCAN, 11 of 136 crystals with a measured structure had an imaginary mode, and in 7 crystals whose lowest mode was at 20i to 73i cm⁻¹, VASP's lay within 9 cm⁻¹ of it."}, "notes": ["The force constants are from frozen waves at 14 distinct wavevectors, on a superlattice that is at least 23 Å across.", "The LO–TO splitting is from Born charges and ε∞ found by perturbation theory in our DFT code with PBEsol+U, on the crystal as relaxed in PBEsol+U, with a U of 4.38 eV on Mo, so the longitudinal modes and the highest frequency are less sure than the rest.", "The optical frequencies at Γ are without the shift of the longitudinal modes.", "The zone's boundary is listed only where a wave doubles the cell.", "The dispersion's lines are in the reciprocal axes of the conventional cell, and run from Γ up to the wave that doubles the primitive cell. A point with * is interpolated, which is least sure for the lowest branches, and can make a real mode imaginary. At ζ = 0 the longitudinal modes have their shift for that direction.", "A negative frequency is an imaginary one.", "The remaining notes are on the crystal's structure and ground state.", "A real form can lie above another if it is made at high pressure or temperature. DFT can also misrank two forms, as r²SCAN puts rutile above anatase, and hcp Co above bcc.", "The gap in r²SCAN+U may be too narrow, but a U on Mo or W can also open a gap in a crystal that is really a metal.", "r²SCAN+U can choose the wrong magnetic order, or give one to a crystal that really has none."], "caution": "Some of these results are doubtful; see the notes after them.", "structure": {"cell": {"a": 4.11}, "sites": [["Mo", "1a", 0, 0, 0], ["F", "3d", 0.5, 0, 0]], "relaxed_in": "r²SCAN+U (U = 2.7 eV on Mo)", "starting_structure": "a calculated one from the Materials Project"}, "values": {"has_imaginary_modes": true, "most_imaginary_frequency_cm-1": -58, "most_imaginary_at": "R", "highest_frequency_cm-1": 671, "optical_frequencies_at_gamma_cm-1": [175, 175, 175, 212, 212, 212, 509, 509, 509], "highest_longitudinal_frequency_at_gamma_cm-1": 656, "frequencies_at_zone_boundary_cm-1": {"R": [-58, -58, -58, 180, 180, 180, 297, 297, 297, 562, 562, 671], "M": [-57, 113, 113, 113, 170, 170, 185, 312, 312, 509, 562, 657], "X": [72, 72, 114, 114, 162, 180, 197, 197, 336, 509, 509, 637]}, "dispersion_cm-1": {"(ζ, 0, 0)": {"ζ = 0": [0, 0, 0, 175, 175, 175, 212, 212, 222, 509, 509, 656], "ζ = 1/8*": [18, 18, 82, 171, 171, 176, 209, 209, 234, 510, 510, 657], "ζ = 1/4": [36, 36, 136, 156, 156, 178, 202, 202, 272, 509, 509, 650], "ζ = 3/8*": [58, 58, 131, 131, 157, 179, 198, 198, 317, 508, 508, 640], "ζ = 1/2": [72, 72, 114, 114, 162, 180, 197, 197, 336, 509, 509, 637]}, "(ζ, ζ, 0)": {"ζ = 0": [0, 0, 0, 175, 175, 175, 212, 212, 222, 509, 509, 656], "ζ = 1/8*": [26, 79, 87, 168, 168, 176, 204, 217, 234, 511, 519, 657], "ζ = 1/4": [50, 104, 144, 147, 158, 177, 181, 247, 265, 509, 542, 658], "ζ = 3/8*": [39, 80, 124, 148, 166, 167, 181, 292, 299, 508, 558, 657], "ζ = 1/2": [-57, 113, 113, 113, 170, 170, 185, 312, 312, 509, 562, 657]}, "(ζ, ζ, ζ)": {"ζ = 0": [0, 0, 0, 175, 175, 175, 212, 212, 222, 509, 509, 656], "ζ = 1/8": [80, 80, 92, 161, 172, 172, 213, 213, 233, 520, 520, 659], "ζ = 1/4": [101, 101, 118, 152, 170, 170, 236, 236, 258, 542, 542, 665], "ζ = 3/8": [37, 37, 42, 176, 178, 178, 278, 278, 285, 557, 557, 670], "ζ = 1/2": [-58, -58, -58, 180, 180, 180, 297, 297, 297, 562, 562, 671]}}, "density_of_states": {"bin_width_cm-1": 40, "percent_of_modes": [2, 6, 13, 10, 24, 6, 5, 7, 1, 0, 0, 0, 5, 11, 1, 0, 8], "percent_imaginary": 1.7}, "mean_frequency_cm-1": null, "zero_point_energy_meV_per_atom": null, "vibrational_entropy_J_per_K_mol_atoms": null, "isochoric_heat_capacity_J_per_K_mol_atoms": null}, "ground_state": {"method": "r²SCAN+U", "program": "our DFT code", "energy_above_hull_meV_per_atom": 28, "magnetic_order": "antiferromagnetic"}, "notes_on_the_results": {"notes": ["There are imaginary modes at 3 of the 14 wavevectors that were calculated. The lowest calculated mode is 58i cm⁻¹ at R. It has 100% of its kinetic energy on F. F moves furthest. So the crystal would distort at 0 K, unless zero-point motion prevents it. Heat can make such a structure stable, which harmonic phonons can't show.", "The sums over the modes don't count as values, since they need every mode to be real. With every imaginary mode, which is 1.7% of all, taken as a real one of the same size, the sums over the zone give a mean frequency of 268 cm⁻¹, a zero-point energy of 49.9 meV per atom, and at 298 K an entropy of 27.3 and a heat capacity of 21.0 J/(K·mol of atoms). The lowest gap in the spectrum runs from 336 to 508 cm⁻¹.", "The forces are those of its calculated antiferromagnetic order at 0 K.", "The remaining notes are on the crystal's structure and ground state.", "The crystal lies 28 meV per atom above another structure of this formula, a measured one (COD 4124659) in space group R-3c."]}, "run_times": {"this_property": ["Our DFT code, r²SCAN+U single point, 10 runs (spin-polarised): from 6 s (8 atoms, 4×4×4 k-mesh) to 40 s (16 atoms, 32 k-points) on 4 vCPUs (AMD EPYC), summing to 3.8 min.", "Our DFT code, r²SCAN+U single point, 23 runs (32 atoms, 16 k-points, spin-polarised): 12 to 52 s each on 16 vCPUs, summing to 9.4 min.", "Our DFT code, PBEsol+U single point, 2 runs (8 atoms, spin-polarised): 5 s (7×7×7 k-mesh) and 6 s (4×4×4 k-mesh) on 4 vCPUs (AMD EPYC).", "Our DFT code, PBEsol+U relaxation (8 atoms, 4×4×4 k-mesh, spin-polarised, 5 steps): 7 s on 4 vCPUs (AMD EPYC).", "Our DFT code, PBEsol+U single point with band energies, 3 runs (8 atoms, 7×7×7 k-mesh, spin-polarised): from 6 s (bands at 18 k-points) to 8 s (bands at 33 k-points) on 4 vCPUs (AMD EPYC), summing to 20 s.", "Our DFT code, PBEsol+U DFPT permittivity and Born charges with their ground state (8 atoms, 4×4×4 k-mesh, spin-polarised): 22 s on 4 vCPUs (AMD EPYC).", "phonopy, phonon spectrum and thermal properties from given force constants (4 atoms): 3 s on 4 vCPUs (AMD EPYC).", "phonopy, phonon density of states from given force constants (4 atoms): 5 s on 4 vCPUs (AMD EPYC).", "phonopy, phonon dispersion from given force constants (4 atoms): 3 s on 4 vCPUs (AMD EPYC).", "Together these used 2.9 vCPU-hours."]}}